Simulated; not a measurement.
{"formula": "TaW3", "space_group": "P2/m", "property": "Raman spectrum", "method": {"name": "harmonic modes at Γ, from force constants by perturbation theory in r²SCAN", "program": "The DFT code, with our own scripts for the modes and their symmetries", "known_error": "In our tests on 8 metals, half of 23 measured Raman lines were met within 2.1%, but three were 13 to 15% off."}, "notes": ["The lines' areas aren't calculated.", "The k-points can move a metal's low modes far: in our tests a denser mesh raised one by half in one metal, and made a large imaginary one real in another.", "The values leave out spin–orbit coupling."], "caution": "Some of these results are doubtful; see the notes after them.", "values": {"lines_allowed_by_symmetry": 3, "strongest_line_cm-1": null, "strongest_line_percent_of_area": null, "strongest_line_efficiency_1e-9_per_cm_per_sr": null, "total_efficiency_1e-9_per_cm_per_sr": null, "lines": [{"frequency_cm-1": 153, "symmetry": "Ag", "kinetic_energy_and_motion": "W 100%"}, {"frequency_cm-1": 169, "symmetry": "Bg", "kinetic_energy_and_motion": "W 100%"}, {"frequency_cm-1": 192, "symmetry": "Ag", "kinetic_energy_and_motion": "W 100%"}], "optical_modes_by_where_symmetry_allows_them": {"Raman": "2Ag + Bg", "infrared": "2Au + 4Bu"}}, "structure": {"cell": {"a": 2.774, "b": 4.513, "c": 5.293, "beta": 100.1}, "sites": [["Ta", "1a", 0, 0, 0], ["W", "1g", 0.5, 0, 0.5], ["W", "2n", 0.2549, 0.5, 0.7485]], "relaxed_in": "r²SCAN", "starting_structure": "a calculated one from the Alexandria database"}, "ground_state": {"method": "r²SCAN", "program": "dft", "energy_above_hull_meV_per_atom": 19, "magnetic_order": "none"}, "notes_on_the_results": {"notes": ["In r²SCAN the crystal has no gap, so any laser would be in resonance.", "A separate calculation of its harmonic spectrum, by frozen waves, found no imaginary mode at its own wavevectors.", "The remaining notes are on the crystal's structure and ground state.", "Another structure of this formula, one from OQMD in space group Immm, lies 14 meV per atom below the crystal."]}, "run_times": {"this_property": ["r²SCAN DFPT Γ-point phonons with their ground state (4 atoms, 3,240 k-points): 15 min on 16 vCPUs (Intel Xeon)."]}}